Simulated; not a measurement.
{"formula": "CrFe", "space_group": "P4/nmm", "property": "relaxed structure and formation energy", "method": {"name": "r²SCAN", "program": "dft", "known_error": "On magnetic metals in our tests, it missed measured formation enthalpies by 0.08 eV per atom and volumes by 2% on average. Its competing phases and elements may have used any of our builds. Put on one zero, their energies agreed within 0.13 meV per atom in nine of ten, but about one magnetic run in fifty ended in another state."}, "notes": ["A learned potential took the relaxation's first steps, and DFT finished it. No distortion of lower symmetry was looked for, except any that an order of spins or orbitals brings, so the crystal may be unstable against one.", "The hull is built from a list of measured and predicted phases of these elements, in the same method. Most of those were relaxed by a learned potential and then loosely by DFT, which in a few left the potential's cell as it was.", "In our tests the cohesive energies of 22 transition metals missed by 0.4 eV per atom on average, and a compound carries its elements' errors in proportion.", "The states at the Fermi level are averaged over about 0.1 eV.", "The formation energy is relative to antiferromagnetic bcc Cr and ferromagnetic bcc Fe.", "r²SCAN puts the magnetic metals Cr, Fe and Co too low in energy beside many of their compounds, so one that has been made can seem unstable, most of all where that element is among its competing phases. In our tests, the formation energies of CoSb, Co₂P, Zr₂Co, HfCo₂, FeGe, FeSi and Cr₃Si lay about 0.1 to 0.2 eV per atom above measured ones, but those of Pt's alloys with Cr or Fe (CrPt₃, FePt, FePt₃ and Fe₃Pt) lay about as far below.", "r²SCAN can give a metal moments that are too large, or that the real one lacks, and can choose the wrong order."], "values": {"formation_energy_eV_per_atom": 0.152, "energy_above_hull_meV_per_atom": 152, "cohesive_energy_eV_per_atom": 3.92, "band_gap_eV": 0.0, "states_at_fermi_level_per_eV_per_atom": 0.79, "unenhanced_sommerfeld_coefficient_mJ_per_K2_per_mol_of_atoms": 1.87, "density_g_per_cm3": 7.25, "volume_Å3_per_atom": 12.36, "magnetic_order": "antiferromagnetic", "kind_of_order_is_decided_in_this_method": true, "net_moment_μB_per_formula_unit": 0.0, "dimensions_of_bonding": 3, "is_polar": false, "nearest_neighbours_Å": {"Fe–Fe": 2.47, "Cr–Cr": 2.53}, "neighbours": {"Cr": "8 Cr (4 at 2.53 and 4 at 2.92 Å) and 6 Fe (4 at 2.55, 1 at 2.84 and 1 at 2.95 Å)", "Fe": "8 Fe (4 at 2.47 and 4 at 2.92 Å) and 6 Cr (4 at 2.55, 1 at 2.84 and 1 at 2.95 Å)"}, "lowest_mixture_of_other_formulas": [{"formula": "Cr", "share_of_atoms": 0.5}, {"formula": "Fe", "share_of_atoms": 0.5}], "energy_above_that_mixture_meV_per_atom": 152}, "measured": ["Measured on Fe0.5Cr0.5 (alloy, Im-3m): saturation moment per atom 0.93 μB (saturation magnetisation at 0 K)."], "structure": {"origin_choice": 2, "cell": {"a": 2.922, "c": 5.789}, "sites": [["Cr", "2c", 0.25, 0.25, 0.1263], ["Fe", "2c", 0.25, 0.25, 0.6164]], "relaxed_in": "r²SCAN", "before_relaxation": {"source": "a calculated one from the Alexandria database", "space_group": "P2_1/m", "cell": {"a": 2.864, "b": 2.864, "c": 5.595, "beta": 91.18}, "sites": [["Cr", "2e", 0.2266, 0.25, 0.1223], ["Fe", "2e", 0.2536, 0.25, 0.6249]]}}, "notes_on_the_results": {"notes": ["The crystal's relaxation began in space group P2_1/m with 4 atoms in the primitive cell, and ended within 0.03 Å of the higher symmetry of space group P4/nmm.", "Another structure of this formula, one from Alexandria in space group Cmme, lies 41 meV per atom above the crystal."]}, "run_times": {"relaxation_and_ground_state": ["The learned potential PET-OMat, first guess at the structure, which DFT may not use (4 atoms): 10 s on 4 vCPUs (Intel Xeon).", "r²SCAN single point, 19 runs (4 atoms): from 9 s (160 k-points, spin-polarised) to 59 s (900 k-points, spin-polarised, light settings) on 4 vCPUs (Intel Xeon), summing to 8.4 min.", "r²SCAN single point, 21 runs (8 atoms, spin-polarised, light settings): from 4 s (420 k-points) to 21 s (504 k-points) on 16 vCPUs, summing to 4.7 min.", "r²SCAN relaxation, 10 runs (spin-polarised): from 9 s (8 atoms, 360 k-points, 2 steps) to 69 s (4 atoms, 4,590 k-points, 6 steps) on 16 vCPUs, summing to 5.3 min.", "r²SCAN single point, 4 runs (4 atoms, spin-polarised, light settings): from 50 s (924 k-points) to 89 s (840 k-points) on 4 vCPUs (Intel Xeon), summing to 4.3 min.", "r²SCAN single point with band energies (8 atoms, 864 k-points, bands at 562 k-points, spin-polarised): 29 s on 16 vCPUs (Intel Xeon).", "Together these used 3.7 vCPU-hours."]}}